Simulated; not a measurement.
{"formula": "Ti3Pd2Pt3", "space_group": "Immm", "property": "relaxed structure and formation energy", "method": {"name": "r²SCAN", "program": "dft", "known_error": "On alloys and other crystals with few anions or none in our tests, it missed measured formation enthalpies by 0.05 eV per atom and volumes by 1.5% on average. Its competing phases and elements may have used any of our builds. Put on one zero, their energies agreed within 0.13 meV per atom in nine of ten, but about one magnetic run in fifty ended in another state."}, "notes": ["A learned potential took the relaxation's first steps, and DFT finished it. No distortion of lower symmetry was looked for, except any that an order of spins or orbitals brings, so the crystal may be unstable against one.", "The values with spin–orbit coupling rest on a further run, with no atom moved. All the others leave it out.", "The hull is built from a list of measured and predicted phases of these elements, in the same method. Most of those were relaxed by a learned potential and then loosely by DFT, which in a few left the potential's cell as it was.", "In our tests the cohesive energies of 22 transition metals missed by 0.4 eV per atom on average, and a compound carries its elements' errors in proportion.", "The states at the Fermi level are averaged over about 0.1 eV.", "A label such as Ti1 counts that element's sites, in the structure's order.", "The formation energy is relative to ω-Ti (lower in r²SCAN than its usual form), fcc Pd (ferromagnetic in r²SCAN, unlike the real metal; the moments lower that metal by about 10 meV per Pd atom) and fcc Pt.", "Our list of phases has no other structure of this formula, so none was compared."], "structure": {"cell": {"a": 3.548, "b": 4.094, "c": 16.918}, "sites": [["Ti", "2a", 0, 0, 0], ["Ti", "4j", 0.5, 0, 0.3612], ["Pd", "4i", 0, 0, 0.2476], ["Pt", "2c", 0.5, 0.5, 0], ["Pt", "4j", 0.5, 0, 0.1144]], "relaxed_in": "r²SCAN", "before_relaxation": {"source": "a calculated one from the Alexandria database", "space_group": "Immm", "cell": {"a": 3.577, "b": 4.12, "c": 16.977}, "sites": [["Ti", "2a", 0, 0, 0], ["Ti", "4j", 0.5, 0, 0.362], ["Pd", "4i", 0, 0, 0.2475], ["Pt", "2c", 0.5, 0.5, 0], ["Pt", "4j", 0.5, 0, 0.1143]]}}, "values": {"formation_energy_eV_per_atom": -0.865, "energy_above_hull_meV_per_atom": 30, "cohesive_energy_eV_per_atom": 5.78, "band_gap_eV": 0.0, "states_at_fermi_level_per_eV_per_atom": 0.73, "unenhanced_sommerfeld_coefficient_mJ_per_K2_per_mol_of_atoms": 1.73, "density_g_per_cm3": 12.73, "volume_Å3_per_atom": 15.36, "magnetic_order": "none", "formation_energy_with_spin_orbit_eV_per_atom": -0.857, "band_gap_with_spin_orbit_eV": 0.0, "states_at_fermi_level_with_spin_orbit_per_eV_per_atom": 0.68, "dimensions_of_bonding": 3, "is_polar": false, "nearest_neighbours_Å": {"Ti–Pd": 2.61, "Ti–Pt": 2.63}, "neighbours": {"Ti1": "8 Pt (4 at 2.63 and 4 at 2.71 Å) and 4 Ti at 3.12 Å", "Ti2": "4 Pd (2 at 2.61 and 2 at 2.75 Å), 6 Pt (4 at 2.74 and 2 at 2.94 Å) and 2 Ti at 3.12 Å", "Pd": "4 Ti (2 at 2.61 and 2 at 2.75 Å), 4 Pd at 2.71 Å and 4 Pt (2 at 2.87 and 2 at 3.10 Å)", "Pt1": "8 Ti (4 at 2.71 and 4 at 2.94 Å) and 4 Pt at 2.82 Å [cuboctahedron]", "Pt2": "6 Ti (2 at 2.63 and 4 at 2.74 Å), 2 Pt at 2.82 Å and 4 Pd (2 at 2.87 and 2 at 3.10 Å)"}, "lowest_mixture_of_other_formulas": [{"formula": "TiPd3", "space_group": "P6_3/mmc", "share_of_atoms": 0.333, "formation_energy_eV_per_atom": -0.658, "structure_is_from": "the Materials Project"}, {"formula": "Ti3Pt5", "space_group": "Ibam", "share_of_atoms": 0.333, "formation_energy_eV_per_atom": -1.021, "structure_is_from": "the Materials Project"}, {"formula": "TiPt", "space_group": "P2_1/m", "share_of_atoms": 0.333, "formation_energy_eV_per_atom": -1.005, "structure_is_by_analogy": true}], "energy_above_that_mixture_meV_per_atom": 30}, "notes_on_the_results": {"notes": ["No lower state came from starting with parallel or opposed spins. The first, coarse run had moments, which died in the relaxation."]}, "run_times": {"relaxation_and_ground_state": ["The learned potential PET-MAD, first guess at the structure, which DFT may not use (8 atoms): 11 s on 4 vCPUs (AMD EPYC).", "r²SCAN single point, 19 runs (8 atoms): from 11 s (400 k-points, light settings) to 33 s (320 k-points, spin-polarised, light settings) on 4 vCPUs (AMD EPYC), summing to 6.4 min.", "r²SCAN single point, 4 runs (16 atoms, spin-polarised, light settings): from 12 s to 39 s (both of those: 200 k-points) on 16 vCPUs (AMD EPYC), summing to 87 s.", "r²SCAN relaxation, 2 runs (8 atoms, 384 k-points, spin-polarised, 9 steps): 27 s each on 16 vCPUs (AMD EPYC).", "r²SCAN single point with band energies (8 atoms, 400 k-points, bands at 296 k-points): 11 s on 16 vCPUs (AMD EPYC).", "r²SCAN single point with density of states (8 atoms, 200 k-points, 1,600-point k-mesh for the density of states): 10 s on 16 vCPUs (AMD EPYC).", "r²SCAN+SOC single point with density of states (8 atoms, 200 k-points, 1,600-point k-mesh for the density of states): 32 s on 16 vCPUs (AMD EPYC).", "Together these used 78 vCPU-minutes."]}}